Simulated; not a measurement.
{"formula": "Pb2PaMoO6", "space_group": "C2/m", "property": "magnetic ordering temperature, exchange couplings and magnons", "method": {"name": "r²SCAN+U (U = 2.7 eV on Mo) fit to collinear orders' energies, with a classical Monte Carlo", "program": "The DFT code and UppASD 6.0.2", "known_error": "On oxides and fluorides with a U it was mostly too low, and came within a quarter of the measured ordering temperature for 7 of 9 in our first test but only 1 of 11 in a second, where it gave 0.1 to 2 times the measured one, and it was far too high for a ferromagnetic iodide."}, "notes": ["These values belong to the calculated collinear order, which may well not be the real one, and another order would have others.", "The couplings are from the energies of collinear orders, with the relaxed crystal held. 18 runs were made, in cells of up to 40 atoms. The k-meshes have 16 to 36 points.", "The model leaves out anisotropy, which can hold a collinear order against a small gain.", "The Curie–Weiss temperature is much rougher than an ordering temperature, and can have the wrong sign where couplings compete.", "A coupling's neighbours are the number of such pairs that an atom of its first site has, on average.", "With the same couplings, quantum spins S would have mean-field and Curie–Weiss temperatures (S + 1)/S times as large as these classical ones.", "With a U the couplings and magnons may still be too strong. Classical spins order too low, which can hide that in the temperature.", "The values leave out spin–orbit coupling.", "The remaining notes are on the crystal's structure and ground state.", "Few compounds of Pa have been made, so a missing competing phase is likelier than usual.", "The ground state's two gaps alone don't show whether spin–orbit coupling has inverted the bands.", "The gap in r²SCAN+U may be too narrow, but a U on Mo or W can also open a gap in a crystal that is really a metal.", "r²SCAN+U can choose the wrong magnetic order, or give one to a crystal that really has none."], "caution": "Some of these results are doubtful; see the notes after them.", "values": {"neel_temperature_K": null, "mean_field_temperature_K": null, "curie_weiss_temperature_K": -45, "model_keeps_the_order": false, "magnon_bandwidth_meV": null, "mean_spins_with_what_they_induce_μB": {"Mo": 3.0}, "chief_couplings": [{"pair": "Mo–Mo", "distance_Å": 5.88, "neighbours": 4, "spins": "half opposed", "J_meV": -1.51}, {"pair": "Mo–Mo", "distance_Å": 5.92, "neighbours": 2, "spins": "opposed", "J_meV": -1.76}, {"pair": "Mo–Mo", "distance_Å": 5.98, "neighbours": 4, "spins": "half opposed", "J_meV": 0.04}, {"pair": "Mo–Mo", "distance_Å": 6.11, "neighbours": 2, "spins": "opposed", "J_meV": -1.27}, {"pair": "Mo–Mo", "distance_Å": 8.27, "neighbours": 2, "spins": "parallel", "J_meV": 0.08}, {"pair": "Mo–Mo", "distance_Å": 8.51, "neighbours": 4, "spins": "parallel", "J_meV": 0.05}]}, "structure": {"cell": {"a": 10.164, "b": 5.921, "c": 6.115, "beta": 125.61}, "sites": [["Pb", "4i", 0.2454, 0, 0.7087], ["Pa", "2a", 0, 0, 0], ["Mo", "2d", 0, 0.5, 0.5], ["O", "4i", 0.2497, 0, 0.1717], ["O", "8j", 0.0576, 0.2547, 0.3113]], "relaxed_in": "r²SCAN+U (U = 2.7 eV on Mo)", "starting_structure": "a calculated one from the Alexandria database"}, "ground_state": {"method": "r²SCAN+U", "program": "dft", "energy_above_hull_meV_per_atom": 39, "magnetic_order": "antiferromagnetic"}, "notes_on_the_results": {"notes": ["They are fitted to E = −Σ J e·e over pairs of unit vectors, so a positive J favours parallel spins. There are 6 couplings, out to 8.5 Å, which take in those of longer bonds. The fit misses the energies by 0.01 meV per spin, where those energies span 9.0 meV per spin.", "All of one atom's couplings add up to: Mo +6.44 meV. In such a sum each counts as positive where it favours this order. In the model, parallel spins lie 9.0 meV per spin above this order, with the structure held.", "Cooled in UppASD, the model ends in a spiral or canted state, 0.49 meV per spin below this order. That gain is 13.1% of the cooled state's energy. In that state the Mo–Mo pairs at 5.88 Å that are parallel in this order have a mean cosine of −0.38, and the Mo–Mo pairs at 5.88 Å that are opposed in this order have a mean cosine of −0.45.", "In a classical Monte Carlo (UppASD) the cooled state orders at 16 K, against 28 K in mean field. Since that state isn't the collinear order that was calculated, neither of its temperatures is given as a value."]}, "run_times": {"this_property": ["r²SCAN+U single point, 12 runs (spin-polarised): from 9 s (20 atoms, 36 k-points) to 77 s (40 atoms, 16 k-points) on 16 vCPUs, summing to 6.9 min.", "r²SCAN+U single point, 6 runs (20 atoms, spin-polarised): from 54 s (36 k-points) to 78 s (32 k-points) on 4 vCPUs (Intel Xeon), summing to 6.9 min.", "UppASD, classical Heisenberg Monte Carlo temperature scan with the model's ground state (2 spins and 18 couplings per cell, supercells of some thousands of spins): 63 s on 16 vCPUs (AMD EPYC).", "Together these used 2.6 vCPU-hours."]}}